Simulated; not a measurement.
{"formula": "La2MnPt4Ga3", "space_group": "P-4m2", "property": "electric field gradients and quadrupole couplings", "method": {"name": "r²SCAN", "program": "dft", "known_error": "These runs use the DFT code's usual PAW data, as the ground state did."}, "notes": ["The gradients are for atoms at rest. Vzz is the tensor's principal value of largest size. A coupling is the size of eQVzz/h, for the isotope's tabulated quadrupole moment Q (Stone, IAEA, INDC(NDS)-0833, 2021). A site's number counts its element's sites in the structure's order.", "Spin–orbit coupling is left out, which can move the gradients at and beside Pt. In our tests it moved some heavy elements' by next to nothing, and Bi's in Bi₂Se₃ by over half.", "The gradients are those of the magnetic state, whose order, uneven filling of the orbitals or slight distortion can give a site a gradient or an asymmetry that the structure's symmetry forbids. Where it makes a site's atoms differ, the largest is given. An NQR line leaves out the hyperfine field of that order, which would split it.", "The remaining notes are on the crystal's structure and ground state.", "r²SCAN can give a metal moments that are too large, or that the real one lacks, and can choose the wrong order."], "caution": "Some of these results are doubtful; see the notes after them.", "values": {"sites": {"La": {"Vzz_1e21_V_per_m2": -4.81, "asymmetry": 0.9, "isotope": "139La", "quadrupole_coupling_size_MHz": 24.0, "highest_NQR_line_MHz": 4.69}, "Mn": {"Vzz_1e21_V_per_m2": 1.22, "asymmetry": 0.0, "isotope": "55Mn", "quadrupole_coupling_size_MHz": 9.7, "highest_NQR_line_MHz": 2.91}, "Pt1": {"Vzz_1e21_V_per_m2": 1.02, "asymmetry": 0.0, "Vzz_axis": "along c"}, "Pt2": {"Vzz_1e21_V_per_m2": -0.7, "asymmetry": 0.0, "Vzz_axis": "along c"}, "Pt3": {"Vzz_1e21_V_per_m2": 23.0, "asymmetry": 0.17, "Vzz_axis": "at right angles to c"}, "Ga1": {"Vzz_1e21_V_per_m2": -2.12, "asymmetry": 0.0, "isotope": "69Ga", "quadrupole_coupling_size_MHz": 8.78, "highest_NQR_line_MHz": 4.39}, "Ga2": {"Vzz_1e21_V_per_m2": -3.86, "asymmetry": 0.13, "isotope": "69Ga", "quadrupole_coupling_size_MHz": 16.0, "highest_NQR_line_MHz": 8.01}}}, "structure": {"cell": {"a": 4.227, "c": 10.912}, "sites": [["La", "2g", 0, 0.5, 0.2503], ["Mn", "1a", 0, 0, 0], ["Pt", "1c", 0.5, 0.5, 0.5], ["Pt", "1d", 0, 0, 0.5], ["Pt", "2g", 0, 0.5, 0.8607], ["Ga", "1b", 0.5, 0.5, 0], ["Ga", "2g", 0, 0.5, 0.6289]], "relaxed_in": "r²SCAN", "starting_structure": "a calculated one from the Alexandria database"}, "ground_state": {"method": "r²SCAN", "program": "dft", "energy_above_hull_meV_per_atom": 25, "magnetic_order": "antiferromagnetic"}, "notes_on_the_results": {"notes": ["At Pt1, a coarser mesh of k-points changes the gradient by 14%.", "At Pt2, a coarser mesh of k-points changes the gradient by 23%.", "By Löwdin's projections in the DFT code, Pt1's d orbitals hold 8.97 electrons, and dxy + dx²−y² − (dxz + dyz)/2 − dz² is −0.06, with z along the axis of Vzz; Pt2's d orbitals hold 8.97 electrons, and dxy + dx²−y² − (dxz + dyz)/2 − dz² is −0.05, with z along the axis of Vzz; Pt3's d orbitals hold 9.02 electrons, and dxy + dx²−y² − (dxz + dyz)/2 − dz² is −0.02, with z along the axis of Vzz. These counts move charge from anions to cations, so they compare only between sites with like neighbours, and to about 0.03 electron. A positive imbalance makes Vzz more positive, but uneven p orbitals, which aren't counted, often outweigh it.", "The gradient at Pt1, Pt2 and Pt3 is what is left of large parts that cancel.", "At La, Mn, Ga1 and Ga2, a coarser mesh of k-points may change the gradient by up to a quarter, or by 0.04 × 10²¹ V/m² where it is small.", "We haven't compared a gradient at Pt1, Pt2 and Pt3 with measurement, so the known error doesn't cover it.", "Where the asymmetry is near 1, Vzz's sign and axis say little."]}, "run_times": {"this_property": ["r²SCAN single point with electric field gradients (20 atoms, 512 k-points, spin-polarised): 5.8 min on 16 vCPUs (Intel Xeon).", "r²SCAN single point with electric field gradients on a coarser k-mesh as a check (20 atoms, 243 k-points, spin-polarised): 7.3 min on 4 vCPUs (Intel Xeon).", "r²SCAN single point (20 atoms, 243 k-points, spin-polarised): 98 s on 16 vCPUs (AMD EPYC).", "Together these used 2.5 vCPU-hours."]}}